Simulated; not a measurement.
{"formula": "CsGdS4", "space_group": "P4/nbm", "property": "Bader charges", "method": {"name": "r²SCAN+rVV10, with Bader's analysis of the density", "program": "our DFT code", "known_error": "In our tests on over 100 crystals, our DFT code's and VASP's mean charges of an element differed by 0.01 e in the median, and by about 0.3 e at most, in perchlorates, where our DFT code's match a calculation with all the electrons."}, "notes": ["A Bader charge is not an oxidation state: in a salt it's usually smaller, and in an alloy it also counts how the atoms share the space.", "Our own script averages the atoms' charges, and gives any maximum of the density on a bond between two like atoms of a non-metal or metalloid to those atoms.", "The remaining notes are on the crystal's structure and ground state.", "The gap in r²SCAN+rVV10 is typically 20 to 30% too narrow, by our tests.", "r²SCAN+rVV10 can choose the wrong magnetic order, or give one to a crystal that really has none."], "values": {"mean_charges_e": {"Cs": 0.81, "Gd": 1.9, "S": -0.68}, "mean_basin_volumes_Å3": {"Cs": 36.9, "Gd": 16.2, "S": 25.0}}, "structure": {"origin_choice": 2, "cell": {"a": 5.98, "c": 8.596}, "sites": [["Cs", "2a", 0.25, 0.25, 0], ["Gd", "2b", 0.25, 0.25, 0.5], ["S", "8m", 0.1256, 0.8744, 0.3103]], "relaxed_in": "r²SCAN+rVV10", "starting_structure": "a calculated one, made by putting other elements into a structure from the Materials Project or the Crystallography Open Database and relaxing it with the learned potential PET-OMat"}, "ground_state": {"method": "r²SCAN+rVV10", "program": "our DFT code", "energy_above_hull_meV_per_atom": 6, "magnetic_order": "antiferromagnetic"}, "run_times": {"this_property": ["Our DFT code, r²SCAN+rVV10 single point with Bader charges (12 atoms, 150 k-points, spin-polarised): 34 s on 16 vCPUs (Intel Xeon)."]}}